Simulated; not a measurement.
{"formula": "Y2CdS4", "space_group": "Fd-3m", "property": "Bader charges", "method": {"name": "r²SCAN+rVV10, with Bader's analysis of the density", "program": "our DFT code", "known_error": "In our tests on over 100 crystals, our DFT code's and VASP's mean charges of an element differed by 0.01 e in the median, and by about 0.3 e at most, in perchlorates, where our DFT code's match a calculation with all the electrons."}, "notes": ["A Bader charge is not an oxidation state: in a salt it's usually smaller, and in an alloy it also counts how the atoms share the space.", "Our own script averages the atoms' charges, and gives any maximum of the density on a bond between two like atoms of a non-metal or metalloid to those atoms.", "The remaining notes are on the crystal's structure and ground state.", "The gap in r²SCAN+rVV10 is typically 20 to 30% too narrow, by our tests."], "caution": "The crystal's structure or ground state is in some doubt; see the notes after the results.", "structure": {"origin_choice": 2, "cell": {"a": 11.206}, "sites": [["Y", "16c", 0, 0, 0], ["Cd", "8b", 0.375, 0.375, 0.375], ["S", "32e", 0.2434, 0.2434, 0.2434]], "relaxed_in": "r²SCAN+rVV10", "starting_structure": "a calculated one from the Materials Project"}, "values": {"mean_charges_e": {"Y": 2.04, "Cd": 1.01, "S": -1.27}, "mean_basin_volumes_Å3": {"Y": 14.3, "Cd": 21.1, "S": 31.6}}, "ground_state": {"method": "r²SCAN+rVV10", "program": "our DFT code", "energy_above_hull_meV_per_atom": 6, "magnetic_order": "none"}, "notes_on_the_results": {"notes": ["The remaining notes are on the crystal's structure and ground state.", "Learned potentials relaxed some other structures of this formula and put them higher, and DFT didn't calculate them, so one may still be lower."]}, "run_times": {"this_property": ["Our DFT code, r²SCAN+rVV10 single point with Bader charges (14 atoms, 5×5×5 k-mesh): 18 s on 4 vCPUs (AMD EPYC)."]}}